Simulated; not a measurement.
{"reaction": "BCl3 → BCl2 + Cl", "what": "Loss of Cl from boron trichloride as a radical, in the gas", "about": "Each species is calculated as one uncharged molecule in vacuum, in its lowest form found, whatever its form in a real solid, liquid or vapour. Molecules are chosen to fill series, and some have never been made.", "series": ["Loss of Cl from MCl3 as a radical, in the gas", "Loss of X from BCl2X as a radical, in the gas", "Loss of X from BX3 as a radical, in the gas", "Loss of Cl from BCl2Z as a radical, in the gas", "Loss of Cl from BClZ2 as a radical, in the gas", "Loss of Cl from BClₙMe₃₋ₙ as a radical, in the gas", "Loss of Cl from BClₙ(OH)₃₋ₙ as a radical, in the gas", "Loss of Cl from BClₙF₃₋ₙ as a radical, in the gas", "Loss of Cl from BClₙ(NH2)₃₋ₙ as a radical, in the gas", "Loss of Cl from BClₙ(NMe2)₃₋ₙ as a radical, in the gas", "Loss of Cl from BClₙ(OiPr)₃₋ₙ as a radical, in the gas", "Loss of Cl from BClₙH₃₋ₙ as a radical, in the gas", "Loss of Cl from BClₙ as a radical, in the gas"], "method": {"program": "The DFT code, in Gaussian basis sets, with all electrons and scalar relativity (X2C).", "structures": "Shapes, conformers and spins were searched with the learned potential OrbMol-v2. The lowest few of each spin were then relaxed in PBE0-D3(BJ), which also gave the harmonic vibrations. That used x2c-TZVPPall on C and H, and the energies' basis on other atoms.", "energies": "Single points on those structures, each with a search for lower electronic states, in x2c-TZVPPall (quadruple zeta from K on) with added diffuse functions, and with no counterpoise correction. Open shells are unrestricted, and so is a singlet where that lowers it. Each species has the spin that is lowest in ωB97M-V, which is the main method. ωB97M(2) is a double hybrid.", "CCSD(T)": "On restricted Hartree–Fock orbitals, in x2c-TZVPPall, plus MP2's change on going to x2c-QZVPPall with added diffuse functions. Hf to Hg instead have cc-pwCVTZ-PP and cc-pwCVQZ-PP, with core potentials. The valence is correlated, with any shells just under it, and the rest is frozen. It isn't extrapolated to a complete basis.", "thermal_terms": "An ideal gas at 1 bar, of rigid rotors with PBE0-D3(BJ)'s unscaled harmonic vibrations. The entropy of modes under about 100 cm⁻¹ is damped by Grimme's formula. Only one conformer counts, so entropies and free energies of floppy molecules are rough. All the methods share these terms, and the spin–orbit shift.", "charges_and_bond_orders": "Intrinsic charges and spin populations come from the DFT code's own form of intrinsic atomic orbitals, and bond orders are Wiberg–Mayer indices in similar orbitals.", "spin_orbit_coupling": "Only degenerate radicals' first-order lowering is counted, from their PBE0 orbitals, or for a free atom from the DFT code's built-in PBE atom."}, "check_against_measurements": "This reaction counts as unchecked, as the check had too few cases like it. On 36 measured main-group bond enthalpies (nearly all to H, halogens or alkyls, and none of them to Ga or In), ωB97M-V is off by a mean of 10 kJ/mol (3.1%), and passes the marks that were set beforehand.", "check_of_the_search": "Of 139 random reactions that were searched again, with 2.5 times the effort and other random starts, 0 of 263 species and 2 of 32 saddles came out over 4 kJ/mol lower. The largest fall in a barrier was 41 kJ/mol (13%). The reaction enthalpies moved by a mean of 0.1 kJ/mol (0.04%). That leaves out 1 whose repeat hadn't ended.", "products_less_reactants": {"enthalpy_at_298_K_kJ_per_mol": {"ωB97M-V": 503.8, "PBE0-D3(BJ)": 488.6, "r²SCAN-D4": 481.4, "ωB97M(2)": 497.6, "CCSD(T)": 488.1}, "agreement": "The 5 values agree on its sign. They span 22 kJ/mol, or 4% of ωB97M-V's.", "its_parts_kJ_per_mol": {"ωB97M-V electronic energy": 512.0, "spin–orbit shift": -3.7, "PBE0-D3(BJ) zero-point energy": -8.3, "heating to 298 K": 3.7}, "PBE0-D3(BJ)_entropy_at_298_K_J_per_mol_K": 146, "ωB97M-V_Gibbs_energy_at_1_bar_kJ_per_mol": {"298 K": 460, "500 K": 431, "700 K": 401}, "D3(BJ)_dispersion's_part_of_PBE0's_value_kJ_per_mol": 5.0}, "the_broken_bond_in_PBE0-D3(BJ)": {"ligand": "Cl", "distances_Å": {"B–Cl": 1.737}, "bond_order": 1.21, "relaxed_force_constant_N_per_m": 364, "ligand's_intrinsic_charge_e": -0.05, "ligand's_Bader_charge_e": -0.69, "electronic_energy_to_part_the_unrelaxed_fragments_kJ_per_mol": 499, "their_relaxation_afterwards_kJ_per_mol": {"the rest": -3, "the ligand": 0}}, "ceilings_on_the_rate": {"method": "A rough ceiling, as no path was searched: the equilibrium constant, times the rate at which the two products would rejoin if every collision of hard spheres 5 Å across did so, and at most kT/h. A barrier to rejoining, a change of spin or the need to line up makes the real rate lower, perhaps by powers of ten. It's the forward rate alone, in the high-pressure limit, so a small molecule at a reactor's pressure can be far slower, and a surface far faster. The rates aren't checked against measurements, and an error of 10 kJ/mol changes one 8-fold at 300 °C. The methods share their entropies, whose error can be tenfold too, and isn't in the spread.", "200 °C": {"log10_of_the_rate_per_s": {"ωB97M-V": -38.1, "PBE0-D3(BJ)": -36.4, "r²SCAN-D4": -35.6, "ωB97M(2)": -37.4, "CCSD(T)": -36.4}, "spread_across_methods_in_powers_of_ten": 2.5, "in_ωB97M-V": {"set_by": "the products' parting", "ΔH_kJ_per_mol": 504, "log10_of_the_prefactor_of_exp(−ΔH/RT)_per_s": 17.6}}, "300 °C": {"log10_of_the_rate_per_s": {"ωB97M-V": -28.4, "PBE0-D3(BJ)": -27.0, "r²SCAN-D4": -26.4, "ωB97M(2)": -27.9, "CCSD(T)": -27.0}, "spread_across_methods_in_powers_of_ten": 2.0, "in_ωB97M-V": {"set_by": "the products' parting", "ΔH_kJ_per_mol": 504, "log10_of_the_prefactor_of_exp(−ΔH/RT)_per_s": 17.6}}, "400 °C": {"log10_of_the_rate_per_s": {"ωB97M-V": -21.6, "PBE0-D3(BJ)": -20.5, "r²SCAN-D4": -19.9, "ωB97M(2)": -21.1, "CCSD(T)": -20.4}, "spread_across_methods_in_powers_of_ten": 1.7, "in_ωB97M-V": {"set_by": "the products' parting", "ΔH_kJ_per_mol": 504, "log10_of_the_prefactor_of_exp(−ΔH/RT)_per_s": 17.5}}}, "species": [{"species": "BCl3", "name": "boron trichloride", "formula": "BCl3", "spin": "singlet", "starts_relaxed": {"by the learned potential": 16, "by DFT, until clearly higher": 3}, "in_PBE0-D3(BJ)": {"bonds_to_the_centre": [{"ligand": "Cl", "count": 3, "distances_Å": {"B–Cl": 1.737}, "bond_order": 1.21, "relaxed_force_constant_N_per_m": 364, "ligand's_intrinsic_charge_e": -0.05}], "angles_degrees": {"Cl–B–Cl": [120]}, "centre's_charge_e": {"intrinsic": 0.14, "Bader": 2.07}, "dipole_moment_D": 0.0, "highest_filled_level_eV": -9.11, "orbital_gap_eV": 7.33, "zero_point_energy_kJ_per_mol": 20.2, "entropy_at_298_K_J_per_mol_K": 290, "strongest_harmonic_infrared_bands_[cm⁻¹,km/mol]": [[252, 1], [456, 4], [973, 698]], "atoms_Å": "B 0.000 0.000 0.000; Cl 0.455 -1.062 -1.298; Cl -0.005 1.720 -0.246; Cl -0.449 -0.658 1.544"}}, {"species": "BCl2", "name": "boron dichloride", "formula": "BCl2", "spin": "doublet", "⟨S²⟩_in_ωB97M-V": 0.752, "starts_relaxed": {"by the learned potential": 8, "by DFT, until clearly higher": 3}, "in_PBE0-D3(BJ)": {"bonds_to_the_centre": [{"ligand": "Cl", "count": 2, "distances_Å": {"B–Cl": 1.719}, "bond_order": 1.35, "relaxed_force_constant_N_per_m": 373, "ligand's_intrinsic_charge_e": -0.01}], "angles_degrees": {"Cl–B–Cl": [125]}, "centre's_charge_e": {"intrinsic": 0.02, "Bader": 1.42}, "centre's_intrinsic_spin_population": 0.88, "dipole_moment_D": 0.28, "highest_filled_level_eV": -6.45, "orbital_gap_eV": 4.4, "zero_point_energy_kJ_per_mol": 11.9, "entropy_at_298_K_J_per_mol_K": 270, "strongest_harmonic_infrared_bands_[cm⁻¹,km/mol]": [[282, 1], [703, 19], [1008, 388]], "atoms_Å": "B 0.000 0.000 0.000; Cl -1.614 -0.338 0.486; Cl 0.955 -0.980 -1.041"}}, {"species": "Cl", "name": "chlorine atom", "formula": "Cl", "smiles": "[Cl]", "spin": "doublet", "⟨S²⟩_in_ωB97M-V": 0.752}], "run_times": ["search over shapes, conformers and spins, with the learned potential OrbMol-v2, 2 runs (3 to 4 atoms): 9 to 15 s each on 4 vCPUs (AMD EPYC, Intel Xeon).", "PBE0-D3(BJ) relaxations and vibrations, in the DFT code, 3 runs (1 to 4 atoms): 5 to 58 s each on 4 vCPUs (AMD EPYC, Intel Xeon).", "single points in four functionals, with PBE0's charges and bond orders, in the DFT code, 3 runs (1 to 4 atoms): 7 to 14 s each on 4 vCPUs (AMD EPYC, Intel Xeon).", "CCSD(T) in a triple-zeta basis, and MP2 in a quadruple-zeta one, in the DFT code (4 atoms): 7 s on 8 vCPUs (AMD EPYC).", "CCSD(T) in a triple-zeta basis, and MP2 in a quadruple-zeta one, in the DFT code, 2 runs (1 to 3 atoms): 4 to 8 s each on 4 vCPUs (AMD EPYC).", "PBE0-D3(BJ) single points of the two unrelaxed fragments, in the DFT code (3 atoms): 6 s on 4 vCPUs (AMD EPYC)."]}